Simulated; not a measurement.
{"formula": "Y2Rh6B", "space_group": "Fm-3m", "property": "orbital make-up of the electronic states", "method": {"name": "r²SCAN, with Löwdin's projections of the states", "program": "our DFT code", "known_error": "In our tests on 61 crystals, our DFT code and VASP agreed within 0.05 eV on a centre and 1 point on a share nine times in ten, but another choice of orbitals often changes a share by 10 to 60% of itself, and typically moves a centre by 0.1 eV, or by 0.3 for an early metal's d and 0.7 for a metal's p."}, "notes": ["Our DFT code projects the states on free atoms' orbitals, made orthogonal by Löwdin's method, and our own script averages over energy, so counts and shares are approximate.", "A shell's centre is the mean energy of the middle 80% of its filled states, over all its element's atoms, and its marks are the means around their 10% and 90% points. Its count includes its share of the bonds, so a formally empty shell has one too.", "Energies are from the Fermi level, and states are counted down to −12 eV, or −17 for Y 4d and B 2p. A shell may have gaps between its marks, so its centre is a mean and needn't be a level. Weight in a distant band can pull a mark far out, and the centre too.", "Densities of states are of both spins, and are converged to about 5%, except beside narrow peaks and in dips. Those at the Fermi level are averaged over about 0.1 eV, so beside a steep edge they take in its tail.", "The rest of the states lies in shells that aren't named, such as most elements' outer s, or in no orbital, as between the atoms. Most metals' empty p shells aren't projected on, so their neighbours' counts and shares take in part of that weight.", "The d shell of Y is wide enough to take in part of the neighbours' states, so its weight in the filled states and at the Fermi level can be too high."], "values": {"filled_shells": {"Y 4d": {"electrons_per_atom": 2.1, "centre_eV": -2.54, "lower_mark_eV": -4.6, "upper_mark_eV": -0.5}, "Rh 4d": {"electrons_per_atom": 8.2, "centre_eV": -2.42, "lower_mark_eV": -4.4, "upper_mark_eV": -0.8}, "B 2p": {"electrons_per_atom": 2.4, "centre_eV": -4.44, "lower_mark_eV": -5.7, "upper_mark_eV": -1.3}}, "states_at_the_fermi_level_per_eV_per_atom": 0.65, "mean_states_per_eV_per_atom_in_ranges_from_the_fermi_level": {"−1.5 to 0 eV": 1.2, "−0.3 to 0 eV": 0.68, "0 to 0.3 eV": 0.74, "0 to 1.5 eV": 0.37}, "shares_at_the_fermi_level_percent": {"Rh 4d": 73, "Y 4d": 10, "B 2p": 4, "the rest": 12}, "states_at_the_fermi_level_per_eV_per_atom_of_its_element": {"Y 4d": 0.3, "Rh 4d": 0.71, "B 2p": 0.22}}, "structure": {"cell": {"a": 8.166}, "sites": [["Y", "8c", 0.25, 0.25, 0.25], ["Rh", "24e", 0.2575, 0, 0], ["B", "4a", 0, 0, 0]], "relaxed_in": "r²SCAN", "starting_structure": "a calculated one from the Open Quantum Materials Database"}, "ground_state": {"method": "r²SCAN", "program": "our DFT code", "energy_above_hull_meV_per_atom": 0, "magnetic_order": "none"}, "notes_on_the_results": {"notes": ["Within 1.5 eV of the Fermi level the density of states, per eV and atom and averaged over about 0.1 eV, is highest (2.33) at −1.15 eV. Within 1.5 eV of the Fermi level it is lowest (0.033) at the upper end of that range."]}, "run_times": {"this_property": ["Our DFT code, r²SCAN single point with density of states (9 atoms, 8×8×8 k-mesh, 14×14×14 k-mesh for the density of states): 22 s on 4 vCPUs (AMD EPYC)."]}}